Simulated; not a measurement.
{"formula": "La5AuZn4", "space_group": "P4/mmm", "property": "orbital make-up of the electronic states", "method": {"name": "r²SCAN, with Löwdin's projections of the states", "program": "our DFT code", "known_error": "In our tests on 61 crystals, our DFT code and VASP agreed within 0.05 eV on a centre and 1 point on a share nine times in ten, but another choice of orbitals often changes a share by 10 to 60% of itself, and typically moves a centre by 0.1 eV, or by 0.3 for an early metal's d and 0.7 for a metal's p."}, "notes": ["Our DFT code projects the states on free atoms' orbitals, made orthogonal by Löwdin's method, and our own script averages over energy, so counts and shares are approximate.", "A shell's centre is the mean energy of the middle 80% of its filled states, over all its element's atoms, and its marks are the means around their 10% and 90% points. Its count includes its share of the bonds, so a formally empty shell has one too.", "In our tests against measurement (in arXiv:1505.05245 and arXiv:2007.11150), r²SCAN put the d states of Zn and Cd 1.6 to 3.2 eV too high.", "Energies are from the Fermi level, and states are counted down to −12 eV, or −17 for La 5d and Zn 3d. A shell may have gaps between its marks, so its centre is a mean and needn't be a level. Weight in a distant band can pull a mark far out, and the centre too.", "Densities of states are of both spins, and are converged to about 5%, except beside narrow peaks and in dips. Those at the Fermi level are averaged over about 0.1 eV, so beside a steep edge they take in its tail.", "The rest of the states lies in shells that aren't named, such as most elements' outer s, or in no orbital, as between the atoms. Most metals' empty p shells aren't projected on, so their neighbours' counts and shares take in part of that weight.", "The d shell of La is wide enough to take in part of the neighbours' states, so its weight in the filled states and at the Fermi level can be too high.", "The f shell of La is empty in the free atom, so its count is mixed in from other states, and its weight in the filled states and at the Fermi level depends much on the projection.", "These states are calculated without spin–orbit coupling, which would split Au 5d."], "caution": "The crystal's structure or ground state is in some doubt; see the notes after the results.", "values": {"filled_shells": {"La 5d": {"electrons_per_atom": 2.6, "centre_eV": -1.68, "lower_mark_eV": -4.6, "upper_mark_eV": -0.2}, "La 4f": {"electrons_per_atom": 0.2, "centre_eV": -1.15, "lower_mark_eV": -4.6, "upper_mark_eV": -0.1}, "Au 5d": {"electrons_per_atom": 9.5, "centre_eV": -4.9, "lower_mark_eV": -5.3, "upper_mark_eV": -4.2}, "Zn 3d": {"electrons_per_atom": 9.9, "centre_eV": -7.17, "lower_mark_eV": -7.2, "upper_mark_eV": -7.1}}, "states_at_the_fermi_level_per_eV_per_atom": 0.89, "mean_states_per_eV_per_atom_in_ranges_from_the_fermi_level": {"−1.5 to 0 eV": 0.79, "−0.3 to 0 eV": 0.87, "0 to 0.3 eV": 0.93, "0 to 1.5 eV": 1.1}, "shares_at_the_fermi_level_percent": {"La 5d": 74, "La 4f": 7, "Au 5d": 1, "Zn 3d": 1, "the rest": 17}, "states_at_the_fermi_level_per_eV_per_atom_of_its_element": {"La 5d": 1.31, "La 4f": 0.13, "Au 5d": 0.076, "Zn 3d": 0.018}}, "structure": {"cell": {"a": 3.769, "c": 18.661}, "sites": [["La", "1a", 0, 0, 0], ["La", "2g", 0, 0, 0.2004], ["La", "2g", 0, 0, 0.3996], ["Au", "1d", 0.5, 0.5, 0.5], ["Zn", "2h", 0.5, 0.5, 0.1005], ["Zn", "2h", 0.5, 0.5, 0.2971]], "relaxed_in": "r²SCAN", "starting_structure": "a calculated one from the Alexandria database"}, "ground_state": {"method": "r²SCAN", "program": "our DFT code", "energy_above_hull_meV_per_atom": 7, "magnetic_order": "ferrimagnetic", "kind_of_order_is_decided_in_this_method": false}, "notes_on_the_results": {"notes": ["Within 1.5 eV of the Fermi level the density of states, per eV and atom and averaged over about 0.1 eV, is highest (1.91) at +1.25 eV. Within 1.5 eV of the Fermi level it is lowest (0.48) at the lower end of that range.", "The remaining notes are on the crystal's structure and ground state.", "The magnetic order is undecided, since a rougher run with opposed spins, which are slight within the atomic spheres, ended near or below parallel spins and wasn't followed up. DFT often gives a metal weak moments that the real one lacks, so this one's may not be real."]}, "run_times": {"this_property": ["Our DFT code, r²SCAN single point with density of states, 2 runs (10 atoms, 1,156-point k-mesh for the density of states, spin-polarised): 72 s (300 k-points) and 81 s (588 k-points) on 16 vCPUs (AMD EPYC)."]}}